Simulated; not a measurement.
{"series": "dissociative adsorption, as the reaction changes (crystal: In₀.₅Ga₀.₅As; face: (110); cover of the other sites: none; at two bonded surface atoms (bare Ga and bare As))", "what_changes": "the reaction", "about": "These values are gathered from the members' own records, and the series may have further members that aren't given here. A pair of members is compared in the methods that have both. The methods disagree on it if two put it in opposite orders, each by more than any stated margin, and it's otherwise too close to tell if one is within that margin. Signs are counted likewise. A percentage is null where the mean size is within the margin. Agreement between methods doesn't show that they're right.", "quantities": [{"quantity": "the barrier from the lowest earlier minimum on the surface to the saddle, in eV", "methods_and_checks": ["Plane-wave PAW DFT on slabs in the DFT code, with no zero-point terms. A learned potential proposed the structures, r²SCAN+rVV10 converged them, and any other method is a single point on those. This sort of step missed our check against measurements. Against 3 measured activation energies of hydrides' and HCl's sticking on Si(001) and Ge(001), with zero-point terms added and the lowest of our mechanisms for each, r²SCAN+rVV10 was off by 0.33 eV on average (98% of their mean size), and too low in each. On the same structures the error was 0.26 eV (77%) in HSE06-D3(BJ), 0.21 eV (62%) in rev-vdW-DF2, 0.19 eV (57%) in RPBE. An apparent activation energy of sticking is only a rough measure of the saddle's energy from the gas. RPBE has no dispersion term, so can put a state that dispersion binds, as it does a large adsorbed molecule, far too high. The methods' agreement is therefore also counted without it."], "members": [{"member": "AsH₃(g) → AsH₂* + H*", "r²SCAN+rVV10": 1.14, "HSE06-D3(BJ)": 1.2, "rev-vdW-DF2": 1.04, "RPBE": 1.1, "ωB97M-V": 1.49}, {"member": "Ga(CH₃)₃(g) → Ga(CH₃)₂* + CH₃*", "note": "No path was found."}, {"member": "PH₃(g) → PH₂* + H*", "r²SCAN+rVV10": 1.33, "HSE06-D3(BJ)": 1.39, "rev-vdW-DF2": 1.3, "RPBE": 1.29, "ωB97M-V": 1.64}], "agreement": {"margin": 0.03, "all methods but RPBE": {"on_each_member's_sign": {"agree": 2, "disagree": 0}, "on_each_pair's_order": {"agree": 1, "disagree": 0}}, "all methods": {"on_each_member's_sign": {"agree": 2, "disagree": 0}, "on_each_pair's_order": {"agree": 1, "disagree": 0}}, "HSE06-D3(BJ) against r²SCAN+rVV10": {"on_each_member's_sign": {"agree": 2, "disagree": 0}, "on_each_pair's_order": {"agree": 1, "disagree": 0}, "mean_difference": 0.06, "mean_absolute_difference_as_percent_of_the_mean_size": 4.9, "mean_absolute_difference_in_changes_between_members_as_percent_of_their_mean_size": 0.0}, "rev-vdW-DF2 against r²SCAN+rVV10": {"on_each_member's_sign": {"agree": 2, "disagree": 0}, "on_each_pair's_order": {"agree": 1, "disagree": 0}, "mean_difference": -0.065, "mean_absolute_difference_as_percent_of_the_mean_size": 5.3, "mean_absolute_difference_in_changes_between_members_as_percent_of_their_mean_size": 36.8}, "ωB97M-V against r²SCAN+rVV10": {"on_each_member's_sign": {"agree": 2, "disagree": 0}, "on_each_pair's_order": {"agree": 1, "disagree": 0}, "mean_difference": 0.33, "mean_absolute_difference_as_percent_of_the_mean_size": 26.7, "mean_absolute_difference_in_changes_between_members_as_percent_of_their_mean_size": 21.1}, "RPBE against r²SCAN+rVV10": {"on_each_member's_sign": {"agree": 2, "disagree": 0}, "on_each_pair's_order": {"agree": 1, "disagree": 0}, "mean_difference": -0.04, "mean_absolute_difference_as_percent_of_the_mean_size": 3.2, "mean_absolute_difference_in_changes_between_members_as_percent_of_their_mean_size": 0.0}}}, {"quantity": "the largest rise on the whole way from the reactants to the products, any desorption included, in eV", "methods_and_checks": ["Plane-wave PAW DFT on slabs in the DFT code, with no zero-point terms. A learned potential proposed the structures, r²SCAN+rVV10 converged them, and any other method is a single point on those. This sort of step missed our check against measurements. Against 3 measured activation energies of hydrides' and HCl's sticking on Si(001) and Ge(001), with zero-point terms added and the lowest of our mechanisms for each, r²SCAN+rVV10 was off by 0.33 eV on average (98% of their mean size), and too low in each. On the same structures the error was 0.26 eV (77%) in HSE06-D3(BJ), 0.21 eV (62%) in rev-vdW-DF2, 0.19 eV (57%) in RPBE. An apparent activation energy of sticking is only a rough measure of the saddle's energy from the gas. RPBE has no dispersion term, so can put a state that dispersion binds, as it does a large adsorbed molecule, far too high. The methods' agreement is therefore also counted without it."], "members": [{"member": "AsH₃(g) → AsH₂* + H*", "r²SCAN+rVV10": 1.14, "HSE06-D3(BJ)": 1.2, "rev-vdW-DF2": 1.04, "RPBE": 1.1, "ωB97M-V": 1.49}, {"member": "Ga(CH₃)₃(g) → Ga(CH₃)₂* + CH₃*", "note": "No path was found."}, {"member": "PH₃(g) → PH₂* + H*", "r²SCAN+rVV10": 1.33, "HSE06-D3(BJ)": 1.39, "rev-vdW-DF2": 1.3, "RPBE": 1.29, "ωB97M-V": 1.64}], "agreement": {"margin": 0.03, "all methods but RPBE": {"on_each_member's_sign": {"agree": 2, "disagree": 0}, "on_each_pair's_order": {"agree": 1, "disagree": 0}}, "all methods": {"on_each_member's_sign": {"agree": 2, "disagree": 0}, "on_each_pair's_order": {"agree": 1, "disagree": 0}}, "HSE06-D3(BJ) against r²SCAN+rVV10": {"on_each_member's_sign": {"agree": 2, "disagree": 0}, "on_each_pair's_order": {"agree": 1, "disagree": 0}, "mean_difference": 0.06, "mean_absolute_difference_as_percent_of_the_mean_size": 4.9, "mean_absolute_difference_in_changes_between_members_as_percent_of_their_mean_size": 0.0}, "rev-vdW-DF2 against r²SCAN+rVV10": {"on_each_member's_sign": {"agree": 2, "disagree": 0}, "on_each_pair's_order": {"agree": 1, "disagree": 0}, "mean_difference": -0.065, "mean_absolute_difference_as_percent_of_the_mean_size": 5.3, "mean_absolute_difference_in_changes_between_members_as_percent_of_their_mean_size": 36.8}, "ωB97M-V against r²SCAN+rVV10": {"on_each_member's_sign": {"agree": 2, "disagree": 0}, "on_each_pair's_order": {"agree": 1, "disagree": 0}, "mean_difference": 0.33, "mean_absolute_difference_as_percent_of_the_mean_size": 26.7, "mean_absolute_difference_in_changes_between_members_as_percent_of_their_mean_size": 21.1}, "RPBE against r²SCAN+rVV10": {"on_each_member's_sign": {"agree": 2, "disagree": 0}, "on_each_pair's_order": {"agree": 1, "disagree": 0}, "mean_difference": -0.04, "mean_absolute_difference_as_percent_of_the_mean_size": 3.2, "mean_absolute_difference_in_changes_between_members_as_percent_of_their_mean_size": 0.0}}}, {"quantity": "the saddle's energy from the gas, in eV", "methods_and_checks": ["Plane-wave PAW DFT on slabs in the DFT code, with no zero-point terms. A learned potential proposed the structures, r²SCAN+rVV10 converged them, and any other method is a single point on those. This sort of step missed our check against measurements. Against 3 measured activation energies of hydrides' and HCl's sticking on Si(001) and Ge(001), with zero-point terms added and the lowest of our mechanisms for each, r²SCAN+rVV10 was off by 0.33 eV on average (98% of their mean size), and too low in each. On the same structures the error was 0.26 eV (77%) in HSE06-D3(BJ), 0.21 eV (62%) in rev-vdW-DF2, 0.19 eV (57%) in RPBE. An apparent activation energy of sticking is only a rough measure of the saddle's energy from the gas. RPBE has no dispersion term, so can put a state that dispersion binds, as it does a large adsorbed molecule, far too high. The methods' agreement is therefore also counted without it."], "members": [{"member": "AsH₃(g) → AsH₂* + H*", "r²SCAN+rVV10": 0.53, "HSE06-D3(BJ)": 0.43, "rev-vdW-DF2": 0.57, "RPBE": 1.05, "ωB97M-V": 0.85}, {"member": "Ga(CH₃)₃(g) → Ga(CH₃)₂* + CH₃*", "note": "No path was found."}, {"member": "PH₃(g) → PH₂* + H*", "r²SCAN+rVV10": 0.57, "HSE06-D3(BJ)": 0.49, "rev-vdW-DF2": 0.69, "RPBE": 1.14, "ωB97M-V": 0.92}], "agreement": {"margin": 0.03, "all methods but RPBE": {"on_each_member's_sign": {"agree": 2, "disagree": 0}, "on_each_pair's_order": {"agree": 1, "disagree": 0}}, "all methods": {"on_each_member's_sign": {"agree": 2, "disagree": 0}, "on_each_pair's_order": {"agree": 1, "disagree": 0}}, "HSE06-D3(BJ) against r²SCAN+rVV10": {"on_each_member's_sign": {"agree": 2, "disagree": 0}, "on_each_pair's_order": {"agree": 1, "disagree": 0}, "mean_difference": -0.09, "mean_absolute_difference_as_percent_of_the_mean_size": 16.4, "mean_absolute_difference_in_changes_between_members_as_percent_of_their_mean_size": 50.0}, "rev-vdW-DF2 against r²SCAN+rVV10": {"on_each_member's_sign": {"agree": 2, "disagree": 0}, "on_each_pair's_order": {"agree": 1, "disagree": 0}, "mean_difference": 0.08, "mean_absolute_difference_as_percent_of_the_mean_size": 14.5, "mean_absolute_difference_in_changes_between_members_as_percent_of_their_mean_size": 200.0}, "ωB97M-V against r²SCAN+rVV10": {"on_each_member's_sign": {"agree": 2, "disagree": 0}, "on_each_pair's_order": {"agree": 1, "disagree": 0}, "mean_difference": 0.335, "mean_absolute_difference_as_percent_of_the_mean_size": 60.9, "mean_absolute_difference_in_changes_between_members_as_percent_of_their_mean_size": 75.0}, "RPBE against r²SCAN+rVV10": {"on_each_member's_sign": {"agree": 2, "disagree": 0}, "on_each_pair's_order": {"agree": 1, "disagree": 0}, "mean_difference": 0.545, "mean_absolute_difference_as_percent_of_the_mean_size": 99.1, "mean_absolute_difference_in_changes_between_members_as_percent_of_their_mean_size": 125.0}}}, {"quantity": "the adsorption energy, in eV", "methods_and_checks": ["Plane-wave PAW DFT on slabs in the DFT code, with no zero-point terms. A learned potential proposed the structures, r²SCAN+rVV10 converged them, and any other method is a single point on those. This sort of step missed our check against measurements. Against 3 measured activation energies of hydrides' and HCl's sticking on Si(001) and Ge(001), with zero-point terms added and the lowest of our mechanisms for each, r²SCAN+rVV10 was off by 0.33 eV on average (98% of their mean size), and too low in each. On the same structures the error was 0.26 eV (77%) in HSE06-D3(BJ), 0.21 eV (62%) in rev-vdW-DF2, 0.19 eV (57%) in RPBE. An apparent activation energy of sticking is only a rough measure of the saddle's energy from the gas. RPBE has no dispersion term, so can put a state that dispersion binds, as it does a large adsorbed molecule, far too high. The methods' agreement is therefore also counted without it."], "members": [{"member": "AsH₃(g) → AsH₂* + H*", "r²SCAN+rVV10": -0.61, "HSE06-D3(BJ)": -0.77, "rev-vdW-DF2": -0.47, "RPBE": -0.06, "ωB97M-V": -0.64}, {"member": "Ga(CH₃)₃(g) → Ga(CH₃)₂* + CH₃*", "r²SCAN+rVV10": -1.05, "HSE06-D3(BJ)": -1.2, "rev-vdW-DF2": -0.8, "RPBE": 0.2, "ωB97M-V": -1.0}, {"member": "PH₃(g) → PH₂* + H*", "r²SCAN+rVV10": -0.76, "HSE06-D3(BJ)": -0.9, "rev-vdW-DF2": -0.61, "RPBE": -0.14, "ωB97M-V": -0.72}], "agreement": {"margin": 0.03, "all methods but RPBE": {"on_each_member's_sign": {"agree": 3, "disagree": 0}, "on_each_pair's_order": {"agree": 3, "disagree": 0}}, "all methods": {"on_each_member's_sign": {"agree": 2, "disagree": 1}, "on_each_pair's_order": {"agree": 1, "disagree": 2}}, "HSE06-D3(BJ) against r²SCAN+rVV10": {"on_each_member's_sign": {"agree": 3, "disagree": 0}, "on_each_pair's_order": {"agree": 3, "disagree": 0}, "mean_difference": -0.15, "mean_absolute_difference_as_percent_of_the_mean_size": 18.6, "mean_absolute_difference_in_changes_between_members_as_percent_of_their_mean_size": 4.5}, "rev-vdW-DF2 against r²SCAN+rVV10": {"on_each_member's_sign": {"agree": 3, "disagree": 0}, "on_each_pair's_order": {"agree": 3, "disagree": 0}, "mean_difference": 0.18, "mean_absolute_difference_as_percent_of_the_mean_size": 22.3, "mean_absolute_difference_in_changes_between_members_as_percent_of_their_mean_size": 25.0}, "ωB97M-V against r²SCAN+rVV10": {"on_each_member's_sign": {"agree": 3, "disagree": 0}, "on_each_pair's_order": {"agree": 3, "disagree": 0}, "mean_difference": 0.02, "mean_absolute_difference_as_percent_of_the_mean_size": 5.0, "mean_absolute_difference_in_changes_between_members_as_percent_of_their_mean_size": 18.2}, "RPBE against r²SCAN+rVV10": {"on_each_member's_sign": {"agree": 2, "disagree": 1}, "on_each_pair's_order": {"agree": 1, "disagree": 2}, "mean_difference": 0.807, "mean_absolute_difference_as_percent_of_the_mean_size": 100.0, "mean_absolute_difference_in_changes_between_members_as_percent_of_their_mean_size": 159.1}}}, {"quantity": "the reaction energy, in eV", "methods_and_checks": ["Plane-wave PAW DFT on slabs in the DFT code, with no zero-point terms. A learned potential proposed the structures, r²SCAN+rVV10 converged them, and any other method is a single point on those. This sort of step missed our check against measurements. Against 3 measured activation energies of hydrides' and HCl's sticking on Si(001) and Ge(001), with zero-point terms added and the lowest of our mechanisms for each, r²SCAN+rVV10 was off by 0.33 eV on average (98% of their mean size), and too low in each. On the same structures the error was 0.26 eV (77%) in HSE06-D3(BJ), 0.21 eV (62%) in rev-vdW-DF2, 0.19 eV (57%) in RPBE. An apparent activation energy of sticking is only a rough measure of the saddle's energy from the gas. RPBE has no dispersion term, so can put a state that dispersion binds, as it does a large adsorbed molecule, far too high. The methods' agreement is therefore also counted without it."], "members": [{"member": "AsH₃(g) → AsH₂* + H*", "r²SCAN+rVV10": -0.71, "HSE06-D3(BJ)": -0.89, "rev-vdW-DF2": -0.57, "RPBE": -0.11, "ωB97M-V": -0.73}, {"member": "Ga(CH₃)₃(g) → Ga(CH₃)₂* + CH₃*", "r²SCAN+rVV10": -1.34, "HSE06-D3(BJ)": -1.56, "rev-vdW-DF2": -1.08, "RPBE": -0.04, "ωB97M-V": -1.4}, {"member": "PH₃(g) → PH₂* + H*", "r²SCAN+rVV10": -0.51, "HSE06-D3(BJ)": -0.66, "rev-vdW-DF2": -0.36, "RPBE": 0.08, "ωB97M-V": -0.5}], "agreement": {"margin": 0.03, "all methods but RPBE": {"on_each_member's_sign": {"agree": 3, "disagree": 0}, "on_each_pair's_order": {"agree": 3, "disagree": 0}}, "all methods": {"on_each_member's_sign": {"agree": 2, "disagree": 1}, "on_each_pair's_order": {"agree": 2, "disagree": 1}}, "HSE06-D3(BJ) against r²SCAN+rVV10": {"on_each_member's_sign": {"agree": 3, "disagree": 0}, "on_each_pair's_order": {"agree": 3, "disagree": 0}, "mean_difference": -0.183, "mean_absolute_difference_as_percent_of_the_mean_size": 21.5, "mean_absolute_difference_in_changes_between_members_as_percent_of_their_mean_size": 8.4}, "rev-vdW-DF2 against r²SCAN+rVV10": {"on_each_member's_sign": {"agree": 3, "disagree": 0}, "on_each_pair's_order": {"agree": 3, "disagree": 0}, "mean_difference": 0.183, "mean_absolute_difference_as_percent_of_the_mean_size": 21.5, "mean_absolute_difference_in_changes_between_members_as_percent_of_their_mean_size": 14.5}, "ωB97M-V against r²SCAN+rVV10": {"on_each_member's_sign": {"agree": 3, "disagree": 0}, "on_each_pair's_order": {"agree": 3, "disagree": 0}, "mean_difference": -0.0233, "mean_absolute_difference_as_percent_of_the_mean_size": 3.5, "mean_absolute_difference_in_changes_between_members_as_percent_of_their_mean_size": 8.4}, "RPBE against r²SCAN+rVV10": {"on_each_member's_sign": {"agree": 2, "disagree": 1}, "on_each_pair's_order": {"agree": 2, "disagree": 1}, "mean_difference": 0.83, "mean_absolute_difference_as_percent_of_the_mean_size": 97.3, "mean_absolute_difference_in_changes_between_members_as_percent_of_their_mean_size": 85.5}}}]}